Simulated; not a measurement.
{"series": "Y on Ta's site in different crystals", "what_changes": "the host, in order of its band gap", "about": "These values are gathered from the members' own records, and the series may have further members that aren't given here. A pair of members is compared in the methods that have both. The methods disagree on it if two put it in opposite orders, each by more than any stated margin, and it's otherwise too close to tell if one is within that margin. Signs are counted likewise. A percentage is null where the mean size is within the margin. Agreement between methods doesn't show that they're right.", "quantities": [{"quantity": "the acceptor level, at which it turns negative, in eV above the valence-band top", "methods_and_checks": ["Each member is one guest atom in a supercell at one k-point, corrected for the cell's size, and usually by a larger cell in r²SCAN, which in narrow gaps has four. With VASP its structures were searched for in PBEsol and relaxed in r²SCAN, with rVV10 where that is named. The hybrids HSE06 and DD-RSH-CAM, in our DFT code, start mainly from those and from each other's, and r²SCAN's levels are set against HSE06's band edges, so the three aren't independent. Spin–orbit coupling is left out. Where an element has several sites, members may be on different ones. A value that isn't settled is left out, and the members' own records have further doubts. On 104 measured levels r²SCAN was 14% of the gap off on average, which passed our mark. It missed on 3d metals on a site and in Ge. On 105 measured levels HSE06 was 13% of the gap off on average, which passed our mark. It missed on 3d metals on a site, on interstitials and in Ge. On 98 measured levels DD-RSH-CAM was 16% of the gap off on average, which passed our mark. It missed on 3d metals on a site, on interstitials, in Ge, on single acceptors, on interstitial hydrogen and on 3d metals. The tests of the method as it's run here weren't blind: the calculation, and our rules for which values count, were refined after results on those cases had been seen, though nothing was fitted to them. In earlier blind tests against measurement, all three passed our mark on hydrogen and missed it on single donors, and r²SCAN passed it on 3d metals and missed it on single acceptors. A level in the gap is never negative, so the tally of signs says nothing here."], "members": [{"member": "Ta2O5 (C2/c)", "note": "It isn't settled in r²SCAN.", "HSE06": 1.14, "DD-RSH-CAM": 1.59}, {"member": "LiTaO3 (R3c)", "note": "It is (+2/−1) in r²SCAN and DD-RSH-CAM. It is (+2/−2) in HSE06. It rests on a trapped carrier's orbital in r²SCAN.", "r²SCAN": 1.15, "HSE06": 1.33, "DD-RSH-CAM": 2.13}], "agreement": {"margin": 0.05, "all methods": {"on_each_member's_sign": {"agree": 2, "disagree": 0}, "on_each_pair's_order": {"agree": 1, "disagree": 0}}, "DD-RSH-CAM against HSE06": {"on_each_member's_sign": {"agree": 2, "disagree": 0}, "on_each_pair's_order": {"agree": 1, "disagree": 0}, "mean_difference": 0.625, "mean_absolute_difference_as_percent_of_the_mean_size": 50.6, "mean_absolute_difference_in_changes_between_members_as_percent_of_their_mean_size": 184.2}}}, {"quantity": "formation energy from the elements at 0 K, with the Fermi level in mid-gap, in eV", "methods_and_checks": ["The guest comes from its element at 0 K, and any atom that it replaces returns to its own, so no compound limits their chemical potentials. The Fermi level is in the middle of HSE06's gap, and each method has its own lowest charge there. The elements have r²SCAN's structures and magnetic orders in each method, but for weak moments and moves worth under 0.05 eV, and any change that r²SCAN found in a larger supercell is added in each. Unless it's noted otherwise, the r²SCAN and rev-vdW-DF2 values are VASP's, shifted by our DFT code's difference from it on single points in r²SCAN. The HSE06 value comes from the same code and supercells as its levels, with no dispersion forces. The rev-vdW-DF2 value comes from single points in VASP on r²SCAN's structures and spins, at each charge within 0.5 eV of the lowest in r²SCAN. HSE06's and rev-vdW-DF2's formation energies haven't been checked against measurements."], "members": [{"member": "Ta2O5 (C2/c)", "note": "HSE06's value rests on elemental Ta and Y, and a hybrid is poorly suited to a metal with partly filled d bands.", "r²SCAN": 1.15, "HSE06": 1.19, "rev-vdW-DF2": 1.02}, {"member": "LiTaO3 (R3c)", "note": "HSE06's value rests on elemental Ta and Y, and a hybrid is poorly suited to a metal with partly filled d bands.", "r²SCAN": 1.55, "HSE06": 1.6, "rev-vdW-DF2": 1.43}], "agreement": {"margin": 0.1, "all methods": {"on_each_member's_sign": {"agree": 2, "disagree": 0}, "on_each_pair's_order": {"agree": 1, "disagree": 0}}, "HSE06 against r²SCAN": {"on_each_member's_sign": {"agree": 2, "disagree": 0}, "on_each_pair's_order": {"agree": 1, "disagree": 0}, "mean_difference": 0.045, "mean_absolute_difference_as_percent_of_the_mean_size": 3.3, "mean_absolute_difference_in_changes_between_members_as_percent_of_their_mean_size": 2.5}, "rev-vdW-DF2 against r²SCAN": {"on_each_member's_sign": {"agree": 2, "disagree": 0}, "on_each_pair's_order": {"agree": 1, "disagree": 0}, "mean_difference": -0.125, "mean_absolute_difference_as_percent_of_the_mean_size": 9.3, "mean_absolute_difference_in_changes_between_members_as_percent_of_their_mean_size": 2.5}}}]}